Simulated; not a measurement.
{"formula": "NbMo4Ir5", "space_group": "P4/mmm", "property": "Mössbauer parameters", "of": {"nucleus": "193Ir"}, "method": {"name": "r²SCAN", "program": "dft", "known_error": "These runs use's own PAW data, which differ from the ground state's."}, "notes": ["Spin–orbit coupling is left out, which can move the gradients at and beside Ir. In our tests it moved some heavy elements' by next to nothing, and Bi's in Bi₂Se₃ by over half."], "caution": "Some of these results are doubtful; see the notes after them.", "values": {"sites": {"Ir1": {"isomer_shift_mm_per_s": 0.99, "quadrupole_splitting_mm_per_s": -0.01, "Vzz_1e21_V_per_m2": -0.064, "asymmetry": 0, "Vzz_axis": "along c"}, "Ir2": {"isomer_shift_mm_per_s": 1.13, "quadrupole_splitting_mm_per_s": 0.23, "Vzz_1e21_V_per_m2": 1.51, "asymmetry": 0, "Vzz_axis": "along c"}, "Ir3": {"isomer_shift_mm_per_s": 0.98, "quadrupole_splitting_mm_per_s": 0.06}}, "mean_isomer_shift_mm_per_s": 1.04}, "structure": {"cell": {"a": 2.769, "c": 19.509}, "sites": [["Nb", "1a", 0, 0, 0], ["Mo", "2g", 0, 0, 0.2011], ["Mo", "2g", 0, 0, 0.4005], ["Ir", "1d", 0.5, 0.5, 0.5], ["Ir", "2h", 0.5, 0.5, 0.1051], ["Ir", "2h", 0.5, 0.5, 0.3021]], "relaxed_in": "r²SCAN", "starting_structure": "a calculated one from the Alexandria database"}, "ground_state": {"method": "r²SCAN", "program": "dft", "energy_above_hull_meV_per_atom": 41, "magnetic_order": "none"}, "notes_on_the_results": {"notes": ["The parameters are for atoms at rest. Velocities are for the γ ray of 73 keV. The splitting has the sign of eQVzz, for the ground level's tabulated quadrupole moment Q of +751 mb (Stone, IAEA, INDC(NDS)-0833, 2021). A site's number counts its element's sites in the structure's order.", "At Ir2, a coarser mesh of k-points changes the quadrupole splitting by 0.03 mm/s.", "At Ir3, a coarser mesh of k-points changes the quadrupole splitting by 0.03 mm/s.", "So its gradient, in 10²¹ V/m², isn't given as a value: Vzz = +0.41 along c and η = 0.", "By Löwdin's projections in the DFT code, Ir1's d orbitals hold 7.86 electrons, and dxy + dx²−y² − (dxz + dyz)/2 − dz² is +0.01, with z along the axis of Vzz; Ir2's d orbitals hold 7.87 electrons, and dxy + dx²−y² − (dxz + dyz)/2 − dz² is +0.02, with z along the axis of Vzz; Ir3's d orbitals hold 7.86 electrons, and dxy + dx²−y² − (dxz + dyz)/2 − dz² is +0.01, with z along the axis of Vzz. These counts move charge from anions to cations, so they compare only between sites with like neighbours, and to about 0.03 electron. A positive imbalance makes Vzz more positive, but uneven p orbitals, which aren't counted, often outweigh it.", "The isomer shift is against Ir metal, from the density at the nucleus by a straight line that is fitted to the measured shifts of 7 sites. So few sites make the known error itself unsure, and five of them are complex ions, which we calculated in salts of our own choice."]}, "run_times": {"this_property": ["r²SCAN single point with electric field gradients (10 atoms, 2,646 k-points): 61 s on 4 vCPUs (Intel Xeon).", "r²SCAN single point with electric field gradients on a coarser k-mesh as a check (10 atoms, 1,296 k-points): 35 s on 4 vCPUs (Intel Xeon).", "r²SCAN single point (10 atoms, 676 k-points): 29 s on 4 vCPUs (AMD EPYC).", "Together these used 8.3 vCPU-minutes."]}}